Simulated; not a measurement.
{"formula": "CoSn2V3(PO4)6", "space_group": "P1", "property": "magnetic ground state among collinear orders", "method": {"name": "r²SCAN+U (U = 2.3 eV on Co and 1 eV on V)", "program": "dft", "known_error": "On oxides and halides with a U in our tests, it told rightly whether a magnet has a net moment or is an antiferromagnet in 158 of 184, missed measured ordered moments by 0.3 μB on average, and gave an order to 10 of 11 that really have none. Its competing phases and elements may have used any of our builds. Put on one zero, their energies agreed within 0.13 meV per atom in nine of ten, but about one magnetic run in fifty ended in another state."}, "notes": ["The moments are spins alone, and a site's is that within a sphere whose radius is about 0.4 of its atom's shortest bond.", "A label such as V1 counts that element's sites, in the structure's order.", "The values with spin–orbit coupling rest on a further run, with no atom moved and the spins started along c. All the others leave it out.", "In our tests on oxides, the gap in r²SCAN with a U missed measured ones by 0.5 eV on average, and was about as often too wide as too narrow.", "With a U, an order of the d orbitals can distort a crystal far more than it really does."], "caution": "Some of these results are doubtful; see the notes after them.", "values": {"magnetic_order": "ferromagnetic", "kind_of_order_is_decided_in_this_method": false, "net_moment_μB_per_formula_unit": 6.0, "magnetisation_T": 0.15, "site_moments_μB": {"Co": 2.6, "V1": 0.81, "V2": 0.8, "V3": 0.8, "O16": -0.05, "O18": -0.03, "O6": -0.04}, "with_spin_orbit": {"sizes_of_spin_moments_μB": {"Co": 2.6, "V": 0.81}, "net_spin_moment_μB_per_formula_unit": 6.0}, "without_it_on_the_same_k_points": {"sizes_of_spin_moments_μB": {"Co": 2.6, "V": 0.81}, "net_spin_moment_μB_per_formula_unit": 6.0}, "list_of_orders": [{"order": "parallel spins", "energy_meV_per_magnetic_atom": 0}, {"order": "Co opposed to V (spins opposed in all of the Co–V3 pairs at 4.35 Å, none of the V2–V3 pairs at 4.79 Å and all of the Co–V1 pairs at 4.80 Å)", "energy_meV_per_magnetic_atom": 0.1}, {"order": "spins opposed in none of the Co–V3 pairs at 4.35 Å, none of the V2–V3 pairs at 4.79 Å and half of the Co–V1 pairs at 4.80 Å", "energy_meV_per_magnetic_atom": 0.4}]}, "structure": {"cell": {"a": 8.246, "b": 8.283, "c": 9.04, "alpha": 117, "beta": 90.33, "gamma": 119.73}, "sites": [["Co", "1a", 0, 0, 0], ["Sn", "1a", 0.1412, 0.2705, 0.3983], ["Sn", "1a", 0.6866, 0.3466, 0.017], ["V", "1a", 0.3063, 0.6125, 0.9123], ["V", "1a", 0.5209, 0.0242, 0.5324], ["V", "1a", 0.8117, 0.6165, 0.4338], ["P", "1a", 0.1277, 0.8078, 0.2226], ["P", "1a", 0.2069, 0.8262, 0.726], ["P", "1a", 0.4183, 0.5381, 0.2197], ["P", "1a", 0.6219, 0.5221, 0.7227], ["P", "1a", 0.6921, 0.1009, 0.2219], ["P", "1a", 0.9153, 0.1065, 0.7224], ["O", "1a", 0.0308, 0.6697, 0.5561], ["O", "1a", 0.1178, 0.3034, 0.7623], ["O", "1a", 0.1355, 0.6399, 0.0611], ["O", "1a", 0.143, 0.99, 0.2029], ["O", "1a", 0.1982, 0.0056, 0.8692], ["O", "1a", 0.201, 0.6701, 0.7813], ["O", "1a", 0.2162, 0.3502, 0.1983], ["O", "1a", 0.2809, 0.9123, 0.3889], ["O", "1a", 0.3944, 0.9156, 0.6771], ["O", "1a", 0.4154, 0.5597, 0.0601], ["O", "1a", 0.4784, 0.5875, 0.7698], ["O", "1a", 0.484, 0.7452, 0.3899], ["O", "1a", 0.5125, 0.9284, 0.0641], ["O", "1a", 0.5303, 0.287, 0.6761], ["O", "1a", 0.5704, 0.4825, 0.2332], ["O", "1a", 0.6482, 0.5219, 0.5463], ["O", "1a", 0.6549, 0.1302, 0.3926], ["O", "1a", 0.7606, 0.141, 0.6686], ["O", "1a", 0.7671, 0.3252, 0.2395], ["O", "1a", 0.8167, 0.6718, 0.8597], ["O", "1a", 0.8586, 0.0628, 0.2005], ["O", "1a", 0.8773, 0.0756, 0.8732], ["O", "1a", 0.8893, 0.9073, 0.5578], ["O", "1a", 0.9253, 0.6794, 0.2472]], "relaxed_in": "r²SCAN+U (U = 2.3 eV on Co and 1 eV on V)", "starting_structure": "a calculated one from the Alexandria database"}, "ground_state": {"method": "r²SCAN+U", "program": "dft", "energy_above_hull_meV_per_atom": 76}, "notes_on_the_results": {"notes": ["By their coarse meshes of k-points, the list's energies can be several meV off.", "The lowest orders that were compared lie within 1 meV per magnetic atom of each other, so in this method the crystal would order only below about 10 K, if at all, unless other pairs of spins couple more strongly.", "The crystal's relaxation began in space group R3 with 36 atoms in the primitive cell, and didn't keep that symmetry.", "The magnetic order is undecided, since the lowest states are too close to rank with confidence. One of them has opposed spins and no net moment, and the values are for another.", "This is the lowest state found from 19 collinear starts. The list's distances and energies, per Co or V atom, are from rougher runs with fewer k-points, on the structure relaxed from parallel spins. With the two compared states relaxed and with the full k-points, the best other state lies within 0.1 meV per Co or V atom of it. In the rougher runs, an opposed order at +0.5 meV per Co or V atom has a gap in r²SCAN+U that is 0.11 eV wider than parallel spins'. The list leaves out further states, from +0.5 up.", "The electrons with a U may settle in several states, and this is the lowest that a search found in this cell. The orbitals with a U have less symmetry than the starting structure, and the atoms were free to follow. A run that starts from free atoms' orbitals, with high parallel spins, ends instead in a metal. That lies 27 meV per atom above the lowest state that a search of the orbitals finds, with both on a starting guess that a learned potential had relaxed and DFT hadn't."]}}